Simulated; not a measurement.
{"material": "BaSn₀.₇₅Ge₀.₂₅O₃/SrZrO₃ on SrZrO₃(001)", "family": "junctions of perovskite oxides", "design": {"substrate": "SrZrO3", "face": "001", "first": "BaSn0.75Ge0.25O3", "second": "SrZrO3"}, "junction": "BaSn₀.₇₅Ge₀.₂₅O₃/SrZrO₃ on SrZrO₃(001)", "structure": "perovskite", "substrate": "SrZrO₃", "face": "(001)", "method": {"program": "dft", "version": "0.2.0 for most permittivities and relaxations of superlattices", "settings": "PAW at 520 eV. Each layer is relaxed in r²SCAN as a strained bulk crystal. Its band edges are those of a dielectric-dependent hybrid, which is PBE0 with its share of exact exchange set once to the inverse of the layer's electronic permittivity in r²SCAN. r²SCAN adds the shifts from a finer k-mesh and from spin–orbit coupling. The potentials at the atoms of an r²SCAN superlattice line up the two layers, whose middles are held while the interfaces relax, and the barriers are the mean of its two interfaces'."}, "check_against_measurements": {"summary": "The barrier for holes was compared with five measured junctions (Schafranek et al., 2011; Treske et al., 2015; Baniecki et al., 2017; Kim et al., 2019; Hoffmann et al., 2026), which are too few for a verdict. Two of the five are photoemission values that their authors think 0.3 and 0.4 eV too small, and two more junctions were left out since laboratories disagree. Its mean error was 0.58 eV in a value, more than the measured values' mean size of 0.34 eV, and 0.43 eV in a change between two junctions, which beats predicting no change (0.73 eV) only through one of the five. Two barriers calculated as 1.1 eV were measured as 0.16 and 0.30 eV, and one calculated as −0.54 eV as 0.15 eV. HSE06, which hadn't been chosen beforehand, did better on the same five, with 0.37 eV in a value and 0.16 eV in a change. The barrier for electrons did worse than predicting no change, with a mean error of 1.2 eV on six junctions, whose values were derived from valence offsets and gaps, or from tunnelling fits that their authors call underestimates (Kim et al., 2017 and 2019; Cho et al., 2021). Alloys and the gaps are unchecked.", "properties": {"barrier for holes": {"bar": "missed, with too few cases, an error in a change of 0.43 eV, against a bar of 0.35 and 0.73 for predicting no change, and an error in a value of 0.58 eV, against a bar of 0.17", "least_change_taken_as_resolved": "0.75 eV"}}, "failed": {"barrier for electrons": "an error in a change of 0.83 eV, against a bar of 0.13 and 0.27 for predicting no change"}}, "warnings": "An alloy is one small ordered cell, the interfaces are undoped, and the atoms don't vibrate. Whether a layer could be grown, or would relax its strain, separate or take another structure, is untested. Each bulk layer keeps a centre of inversion, so a ferroelectric is calculated unpolarised. The superlattice's free planes can polarise. In five junctions with a titanate, barring their moves in the plane changed the r²SCAN line-up by up to 0.05 eV. Relaxed in the DFT code's r²SCAN, eleven alloys' lattice constants lay from 0.1% below to 0.8% above the interpolated ones, so an alloy's strains can be out by that much. Two B cations in equal amounts are in rock-salt order, whose gap may be far from a random alloy's. The layers share an AO plane at one interface and a BO₂ plane at the other, and the barriers are the mean of the two. Those planes leave no charge even where the cations' valences differ, so any electron gas is left out.", "definitions": "The barrier for electrons is the second layer's conduction edge less the first's, and that for holes is the first's valence edge less the second's. Of the four methods, the last is the result, and the only one that the check against measurements speaks of. The substrate only sets the lattice in the plane. Strain is positive under tension, against a lattice that in an alloy is interpolated linearly between calculated ones.", "barriers_from_the_first_layer_into_the_second_eV": {"r²SCAN": {"electrons": 3.062, "holes": 0.2}, "HSE06": {"electrons": 3.233, "holes": 0.089}, "dielectric-dependent hybrid": {"electrons": 3.339, "holes": 0.219}, "that hybrid with spin–orbit coupling": {"electrons": 3.328, "holes": 0.225}}, "calculated_alignment": "straddling (type I)", "layers": [{"material": "BaSn₀.₇₅Ge₀.₂₅O₃", "is_an_ordered_model_of_an_alloy": true, "strains_along_the_cell_vectors_in_the_plane_percent": [0.78, 0.78], "principal_strains_in_the_plane_percent": [0.78, 0.78], "strain_along_the_growth_percent": -0.57, "mean_bonds_A": {"Sn–O": 2.074, "Ge–O": 1.961}, "mean_B_O_B_angles_degrees": {"in the plane": 180.0, "across the plane": 180.0}, "electronic_permittivity_r2scan": 4.59, "share_of_exact_exchange": 0.218, "orbitals_of_the_edges_r2scan": {"valence": {"O 2p": 0.999}, "conduction": {"O 2s": 0.254, "O 2p": 0.007, "Sn 5s": 0.55, "Ge 4s": 0.151, "Ba 5s": 0.005, "Ba 6s": 0.032}}, "gap_eV": {"r²SCAN": 1.02, "HSE06": 1.98, "dielectric-dependent hybrid": 2.373, "that hybrid with spin–orbit coupling": 2.372}, "structure_before_relaxing_A": {"symbols": ["O", "O", "O", "O", "O", "O", "O", "O", "O", "O", "O", "O", "Sn", "Sn", "Sn", "Ge", "Ba", "Ba", "Ba", "Ba"], "cell": [[5.812, 0.0, 0.0], [0.0, 5.812, 0.0], [0.0, 0.0, 8.118052]], "positions": [[1.3077, 1.5983, -0.202946], [4.2137, 1.3077, 0.202946], [1.5983, 4.5043, -0.202946], [4.5043, 4.2137, 0.202946], [0.290608, 0.0, 2.029513], [2.615392, 2.906, 2.029513], [1.3077, 1.5983, 4.261972], [4.2137, 1.3077, 3.85608], [1.5983, 4.5043, 4.261972], [4.5043, 4.2137, 3.85608], [-0.290608, 0.0, 6.088539], [3.196608, 2.906, 6.088539], [0.0, 0.0, 0.0], [2.906, 2.906, 0.0], [0.0, 0.0, 4.059026], [2.906, 2.906, 4.059026], [2.906, 0.0, 2.029513], [0.0, 2.906, 2.029513], [2.906, 0.0, 6.088539], [0.0, 2.906, 6.088539]]}, "structure_after_relaxing_A": {"symbols": ["O", "O", "O", "O", "O", "O", "O", "O", "O", "O", "O", "O", "Sn", "Sn", "Sn", "Ge", "Ba", "Ba", "Ba", "Ba"], "cell": [[5.812, 0.0, 0.0], [0.0, 5.812, 0.0], [-1.7e-05, -3.1e-05, 8.109761]], "positions": [[1.45707, 1.458551, 8.109596], [4.353404, 1.457067, 0.000111], [1.45858, 4.354902, 8.10965], [4.354913, 4.353418, 0.000165], [0.00018, 3.1e-05, 2.041356], [2.905829, 2.906, 2.139518], [1.50347, 1.503117, 4.055031], [4.308874, 1.503473, 4.054767], [1.50311, 4.308496, 4.054994], [4.308514, 4.308852, 4.05473], [5.811803, -6.2e-05, 6.068405], [2.906154, 2.905969, 5.970243], [0.0, 0.0, -0.0], [2.906, 2.906, -0.0], [-8e-06, -1.5e-05, 4.054881], [2.905992, 2.905985, 4.054881], [2.905975, -2e-06, 2.076753], [1e-05, 2.905991, 2.076718], [2.906009, -2.9e-05, 6.033008], [-2.7e-05, 2.905978, 6.033043]]}}, {"material": "SrZrO₃", "is_an_ordered_model_of_an_alloy": false, "strains_along_the_cell_vectors_in_the_plane_percent": [0.0, 0.0], "principal_strains_in_the_plane_percent": [0.0, 0.0], "strain_along_the_growth_percent": -0.1, "mean_bonds_A": {"Zr–O": 2.1}, "mean_B_O_B_angles_degrees": {"in the plane": 156.2, "across the plane": 155.5}, "electronic_permittivity_r2scan": 4.25, "share_of_exact_exchange": 0.236, "orbitals_of_the_edges_r2scan": {"valence": {"O 2p": 0.979, "Sr 5s": 0.009}, "conduction": {"O 2p": 0.024, "Zr 4d": 0.976}}, "gap_eV": {"r²SCAN": 4.283, "HSE06": 5.302, "dielectric-dependent hybrid": 5.932, "that hybrid with spin–orbit coupling": 5.925}, "structure_before_relaxing_A": {"symbols": ["O", "O", "O", "O", "O", "O", "O", "O", "O", "O", "O", "O", "Zr", "Zr", "Zr", "Zr", "Sr", "Sr", "Sr", "Sr"], "cell": [[5.812, 0.0, 0.0], [0.0, 5.812, 0.0], [0.0, 0.0, 8.22]], "positions": [[1.3077, 1.5983, -0.205485], [4.2137, 1.3077, 0.205485], [1.5983, 4.5043, -0.205485], [4.5043, 4.2137, 0.205485], [0.290621, 0.0, 2.055], [2.615379, 2.906, 2.055], [1.3077, 1.5983, 4.315485], [4.2137, 1.3077, 3.904515], [1.5983, 4.5043, 4.315485], [4.5043, 4.2137, 3.904515], [-0.290621, 0.0, 6.165], [3.196621, 2.906, 6.165], [0.0, 0.0, 0.0], [2.906, 2.906, 0.0], [0.0, 0.0, 4.11], [2.906, 2.906, 4.11], [2.906, 0.0, 2.055], [0.0, 2.906, 2.055], [2.906, 0.0, 6.165], [0.0, 2.906, 6.165]]}, "structure_after_relaxing_A": {"symbols": ["O", "O", "O", "O", "O", "O", "O", "O", "O", "O", "O", "O", "Zr", "Zr", "Zr", "Zr", "Sr", "Sr", "Sr", "Sr"], "cell": [[5.812, 0.0, 0.0], [0.0, 5.812, 0.0], [0.0, 0.0, 8.211578]], "positions": [[1.249176, 1.657868, 7.889033], [4.155176, 1.248132, 0.322545], [1.656824, 4.563868, 7.889033], [4.562824, 4.154132, 0.322545], [0.433001, 0.10454, 2.052894], [2.472999, 3.01054, 2.052894], [1.249176, 1.657868, 4.428333], [4.155176, 1.248132, 3.783244], [1.656824, 4.563868, 4.428333], [4.562824, 4.154132, 3.783244], [5.378999, -0.10454, 6.158683], [3.339001, 2.80146, 6.158683], [0.0, 0.0, 0.0], [2.906, 2.906, 0.0], [0.0, 0.0, 4.105789], [2.906, 2.906, 4.105789], [2.941757, -0.168638, 2.052894], [-0.035757, 2.737362, 2.052894], [2.870243, 0.168638, 6.158683], [0.035757, 3.074638, 6.158683]]}}], "superlattice": {"thicknesses_A": {"BaSn₀.₇₅Ge₀.₂₅O₃": 22.3, "SrZrO₃": 26.7}, "atoms_held": [1, 3, 6, 8, 11, 14, 17, 20, 23, 26, 29, 31, 34, 36, 39, 42, 45, 48, 51, 53, 56, 59, 63, 66, 70, 73, 76, 79, 82, 85, 89, 92, 95, 98, 102, 105, 108, 111, 115, 118], "structure_before_relaxing_A": {"symbols": ["O", "O", "O", "O", "O", "O", "O", "O", "O", "O", "O", "O", "O", "O", "O", "O", "O", "O", "O", "O", "O", "O", "O", "O", "O", "O", "O", "O", "O", "O", "O", "O", "O", "Sn", "Sn", "Sn", "Sn", "Sn", "Sn", "Sn", "Sn", "Ge", "Ge", "Ge", "Ba", "Ba", "Ba", "Ba", "Ba", "Ba", "Ba", "Ba", "Ba", "Ba", "Ba", "O", "O", "O", "O", "O", "O", "O", "O", "O", "O", "O", "O", "O", "O", "O", "O", "O", "O", "O", "O", "O", "O", "O", "O", "O", "O", "O", "O", "O", "O", "O", "O", "O", "O", "O", "O", "O", "O", "O", "Zr", "Zr", "Zr", "Zr", "Zr", "Zr", "Zr", "Zr", "Zr", "Zr", "Zr", "Zr", "Zr", "Sr", "Sr", "Sr", "Sr", "Sr", "Sr", "Sr", "Sr", "Sr", "Sr", "Sr", "Sr", "Sr"], "cell": [[5.812, 0.0, 0.0], [0.0, 5.812, 0.0], [-4.7e-05, -8.5e-05, 48.989471]], "positions": [[1.45704, 1.458497, 48.989306], [1.45707, 1.458551, 8.109596], [1.457053, 1.45852, 16.219357], [4.353387, 1.457036, 8.109872], [4.35337, 1.457005, 16.219633], [1.45855, 4.354848, 48.98936], [1.45858, 4.354902, 8.10965], [1.458563, 4.354871, 16.219411], [4.354896, 4.353387, 8.109926], [4.354879, 4.353356, 16.219687], [0.00018, 3.1e-05, 2.041356], [0.000163, -0.0, 10.151117], [0.000146, -3.1e-05, 18.260878], [2.905829, 2.906, 2.139518], [2.905812, 2.905969, 10.249279], [2.905795, 2.905938, 18.35904], [1.50347, 1.503117, 4.055031], [1.503453, 1.503086, 12.164792], [1.503436, 1.503055, 20.274553], [4.308874, 1.503473, 4.054767], [4.308857, 1.503442, 12.164528], [4.30884, 1.503411, 20.274289], [1.50311, 4.308496, 4.054994], [1.503093, 4.308465, 12.164755], [1.503076, 4.308434, 20.274516], [4.308514, 4.308852, 4.05473], [4.308497, 4.308821, 12.164491], [4.30848, 4.30879, 20.274252], [5.811803, 5.811938, 6.068405], [5.811786, 5.811907, 14.178166], [2.906154, 2.905969, 5.970243], [2.906137, 2.905938, 14.080004], [2.90612, 2.905907, 22.189765], [-0.0, -0.0, -0.0], [5.811983, 5.811969, 8.109761], [5.811966, 5.811938, 16.219522], [2.905983, 2.905969, 8.109761], [2.905966, 2.905938, 16.219522], [5.811992, 5.811985, 4.054881], [5.811975, 5.811954, 12.164642], [5.811958, 5.811923, 20.274403], [2.905992, 2.905985, 4.054881], [2.905975, 2.905954, 12.164642], [2.905958, 2.905923, 20.274403], [2.905975, -2e-06, 2.076753], [2.905958, 5.811967, 10.186514], [2.905941, 5.811936, 18.296275], [1e-05, 2.905991, 2.076718], [-7e-06, 2.90596, 10.186479], [5.811976, 2.905929, 18.29624], [2.906009, 5.811971, 6.033008], [2.905992, 5.81194, 14.142769], [5.811973, 2.905978, 6.033043], [5.811956, 2.905947, 14.142804], [5.811939, 2.905916, 22.252565], [1.249129, 1.657783, 24.032193], [1.249129, 1.657783, 32.243771], [1.249129, 1.657783, 40.455349], [4.155129, 1.248047, 24.677283], [4.155129, 1.248047, 32.888861], [4.155129, 1.248047, 41.100439], [4.155176, 1.248132, 0.322545], [1.656777, 4.563783, 24.032193], [1.656777, 4.563783, 32.243771], [1.656777, 4.563783, 40.455349], [4.562777, 4.154047, 24.677283], [4.562777, 4.154047, 32.888861], [4.562777, 4.154047, 41.100439], [4.562824, 4.154132, 0.322545], [0.432954, 0.104455, 26.407632], [0.432954, 0.104455, 34.61921], [0.432954, 0.104455, 42.830788], [2.472952, 3.010455, 26.407632], [2.472952, 3.010455, 34.61921], [2.472952, 3.010455, 42.830788], [1.249129, 1.657783, 28.783071], [1.249129, 1.657783, 36.994649], [1.249129, 1.657783, 45.206227], [4.155129, 1.248047, 28.137982], [4.155129, 1.248047, 36.34956], [4.155129, 1.248047, 44.561138], [1.656777, 4.563783, 28.783071], [1.656777, 4.563783, 36.994649], [1.656777, 4.563783, 45.206227], [4.562777, 4.154047, 28.137982], [4.562777, 4.154047, 36.34956], [4.562777, 4.154047, 44.561138], [5.378952, 5.707375, 22.301843], [5.378952, 5.707375, 30.513421], [5.378952, 5.707375, 38.724999], [5.378952, 5.707375, 46.936577], [3.338954, 2.801375, 30.513421], [3.338954, 2.801375, 38.724999], [3.338954, 2.801375, 46.936577], [5.811953, 5.811915, 24.354738], [5.811953, 5.811915, 32.566316], [5.811953, 5.811915, 40.777894], [2.905953, 2.905915, 24.354738], [2.905953, 2.905915, 32.566316], [2.905953, 2.905915, 40.777894], [2.906, 2.906, 0.0], [5.811953, 5.811915, 28.460527], [5.811953, 5.811915, 36.672105], [5.811953, 5.811915, 44.883683], [2.905953, 2.905915, 28.460527], [2.905953, 2.905915, 36.672105], [2.905953, 2.905915, 44.883683], [2.94171, 5.643277, 26.407632], [2.94171, 5.643277, 34.61921], [2.94171, 5.643277, 42.830788], [5.776196, 2.737277, 26.407632], [5.776196, 2.737277, 34.61921], [5.776196, 2.737277, 42.830788], [2.870196, 0.168553, 22.301843], [2.870196, 0.168553, 30.513421], [2.870196, 0.168553, 38.724999], [2.870196, 0.168553, 46.936577], [0.03571, 3.074553, 30.513421], [0.03571, 3.074553, 38.724999], [0.03571, 3.074553, 46.936577]]}, "structure_after_relaxing_A": {"symbols": ["O", "O", "O", "O", "O", "O", "O", "O", "O", "O", "O", "O", "O", "O", "O", "O", "O", "O", "O", "O", "O", "O", "O", "O", "O", "O", "O", "O", "O", "O", "O", "O", "O", "Sn", "Sn", "Sn", "Sn", "Sn", "Sn", "Sn", "Sn", "Ge", "Ge", "Ge", "Ba", "Ba", "Ba", "Ba", "Ba", "Ba", "Ba", "Ba", "Ba", "Ba", "Ba", "O", "O", "O", "O", "O", "O", "O", "O", "O", "O", "O", "O", "O", "O", "O", "O", "O", "O", "O", "O", "O", "O", "O", "O", "O", "O", "O", "O", "O", "O", "O", "O", "O", "O", "O", "O", "O", "O", "O", "Zr", "Zr", "Zr", "Zr", "Zr", "Zr", "Zr", "Zr", "Zr", "Zr", "Zr", "Zr", "Zr", "Sr", "Sr", "Sr", "Sr", "Sr", "Sr", "Sr", "Sr", "Sr", "Sr", "Sr", "Sr", "Sr"], "cell": [[5.812, 0.0, 0.0], [0.0, 5.812, 0.0], [-4.7e-05, -8.5e-05, 48.989471]], "positions": [[1.380062, 1.50619, 48.781784], [1.45707, 1.458551, 8.109596], [1.452007, 1.462322, 16.212767], [4.353387, 1.457036, 8.109872], [4.351918, 1.457407, 16.242819], [1.487761, 4.428102, 48.785321], [1.45858, 4.354902, 8.10965], [1.458117, 4.356155, 16.206229], [4.354896, 4.353387, 8.109926], [4.356813, 4.350145, 16.23763], [0.121634, 0.00464, 2.03674], [0.000163, 0.0, 10.151117], [0.038363, -0.010548, 18.267539], [2.827838, 2.908914, 2.168871], [2.905812, 2.905969, 10.249279], [2.847384, 2.915263, 18.365344], [1.509312, 1.499719, 4.09556], [1.503453, 1.503086, 12.164792], [1.528381, 1.470145, 20.34939], [4.315154, 1.505064, 4.021854], [4.308857, 1.503442, 12.164528], [4.308611, 1.509677, 20.222402], [1.500856, 4.303515, 4.095821], [1.503093, 4.308465, 12.164755], [1.513467, 4.326734, 20.368654], [4.312021, 4.316797, 4.021222], [4.308497, 4.308821, 12.164491], [4.27316, 4.334897, 20.251525], [5.793464, 5.81267, 6.069502], [5.811786, 5.811907, 14.178166], [2.935493, 2.906534, 5.973294], [2.906137, 2.905938, 14.080004], [3.008554, 2.859303, 22.166717], [-0.017546, 0.012886, -0.043343], [5.811983, 5.811969, 8.109761], [5.813009, 5.811817, 16.223182], [2.905983, 2.905969, 8.109761], [2.901812, 2.906865, 16.222619], [5.822032, 5.811108, 4.051322], [5.811975, 5.811954, 12.164642], [5.8042, 5.815856, 20.285086], [2.884602, 2.903156, 4.064569], [2.905975, 2.905954, 12.164642], [2.929307, 2.907868, 20.282617], [2.915462, -0.001523, 2.101092], [2.905958, 5.811967, 10.186514], [2.900445, 5.813019, 18.301478], [-0.010791, 2.9037, 2.097852], [-7e-06, 2.90596, 10.186479], [5.815723, 2.908206, 18.300112], [2.911141, 5.8109, 6.037508], [2.905992, 5.81194, 14.142769], [5.80492, 2.906013, 6.037137], [5.811956, 2.905947, 14.142804], [5.82189, 2.921088, 22.221025], [1.238452, 1.689245, 24.235806], [1.249129, 1.657783, 32.243771], [1.247746, 1.658436, 40.457535], [4.169103, 1.251451, 24.532099], [4.155129, 1.248047, 32.888861], [4.151009, 1.245137, 41.099563], [4.305788, 1.394912, 0.114905], [1.751053, 4.639884, 24.097647], [1.656777, 4.563783, 32.243771], [1.656551, 4.56487, 40.457381], [4.596562, 4.139286, 24.57913], [4.562777, 4.154047, 32.888861], [4.565239, 4.151325, 41.099548], [4.41425, 4.320709, 0.111858], [0.386329, 0.053129, 26.405265], [0.432954, 0.104455, 34.61921], [0.417765, 0.106967, 42.83012], [2.550007, 3.03033, 26.379155], [2.472952, 3.010455, 34.61921], [2.484484, 3.013414, 42.828083], [1.244855, 1.665154, 28.73965], [1.249129, 1.657783, 36.994649], [1.196061, 1.712259, 45.161261], [4.145737, 1.229408, 28.128521], [4.155129, 1.248047, 36.34956], [4.123508, 1.223305, 44.610241], [1.668513, 4.565633, 28.767495], [1.656777, 4.563783, 36.994649], [1.708457, 4.618682, 45.159645], [4.591951, 4.128657, 28.165014], [4.562777, 4.154047, 36.34956], [4.590965, 4.126436, 44.611513], [5.615038, 5.81928, 22.276516], [5.385054, 5.714611, 30.512388], [5.378952, 5.707375, 38.724999], [5.475118, 5.751311, 46.927891], [3.333654, 2.793058, 30.507374], [3.338954, 2.801375, 38.724999], [3.222947, 2.845347, 46.943191], [5.857057, 5.786127, 24.365905], [5.811953, 5.811915, 32.566316], [5.808426, 5.812315, 40.774866], [2.894387, 2.895009, 24.318285], [2.905953, 2.905915, 32.566316], [2.907503, 2.906343, 40.775004], [2.924291, 2.920112, -7.3e-05], [5.808077, 5.80919, 28.462841], [5.811953, 5.811915, 36.672105], [5.826562, 5.802814, 44.878782], [2.921461, 2.911116, 28.447834], [2.905953, 2.905915, 36.672105], [2.886507, 2.896951, 44.878311], [2.937769, 5.663316, 26.342174], [2.94171, 5.643277, 34.61921], [2.93594, 5.63976, 42.840706], [5.804767, 2.743574, 26.38845], [5.776196, 2.737277, 34.61921], [5.778173, 2.734017, 42.84068], [2.929344, 0.030453, 22.146323], [2.871165, 0.169268, 30.502529], [2.870196, 0.168553, 38.724999], [2.904167, 0.102885, 46.978755], [0.03962, 3.071457, 30.498997], [0.03571, 3.074553, 38.724999], [-0.012782, 3.006062, 46.977006]]}}, "run_times": ["r²SCAN relaxation of a strained layer in the DFT code, 4 runs (20 atoms): 45 to 88 s each on 16 vCPUs (AMD EPYC, Intel Xeon).", "r²SCAN bands and permittivity of a strained layer in the DFT code, 2 runs (20 atoms): 98 to 165 s each on 16 vCPUs (Intel Xeon).", "r²SCAN, HSE06, dielectric-dependent hybrid and spin–orbit levels of a strained layer in the DFT code, 2 runs (20 atoms): 235 to 262 s each on 16 vCPUs (Intel Xeon).", "r²SCAN relaxation of the superlattice (120 atoms): 283 s on 16 vCPUs (AMD EPYC)."]}